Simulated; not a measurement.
{"formula": "Sr6Sb2N", "space_group": "P2_1/c", "property": "relaxed structure and formation energy", "method": {"name": "r²SCAN+rVV10", "program": "dft", "known_error": "On compounds with a large volume per atom in our tests, it missed measured formation enthalpies by 0.06 eV per atom and volumes by 1.7% on average. Its competing phases and elements may have used any of our builds. Put on one zero, their energies agreed within 0.13 meV per atom in nine of ten, but about one magnetic run in fifty ended in another state."}, "notes": ["DFT took every step of the relaxation. No distortion of lower symmetry was looked for, except any that an order of spins or orbitals brings, so the crystal may be unstable against one.", "The values with spin–orbit coupling rest on a further run, with no atom moved. All the others leave it out.", "The hull is built from a list of measured and predicted phases of these elements, in the same method. Most of those were relaxed by a learned potential and then loosely by DFT, which in a few left the potential's cell as it was.", "The states at the Fermi level are averaged over about 0.1 eV.", "A label such as Sr1 counts that element's sites, in the structure's order.", "The formation energy is relative to fcc Sr (ferromagnetic in r²SCAN+rVV10, unlike the real metal; the moments lower that metal by about 8 meV per Sr atom), rhombohedral Sb and N₂ molecules.", "Our list of phases has no other structure of this formula, so none was compared."], "values": {"formation_energy_eV_per_atom": -0.908, "energy_above_hull_meV_per_atom": 105, "cohesive_energy_eV_per_atom": 3.36, "band_gap_eV": 0.0, "states_at_fermi_level_per_eV_per_atom": 0.46, "unenhanced_sommerfeld_coefficient_mJ_per_K2_per_mol_of_atoms": 1.09, "density_g_per_cm3": 4.47, "volume_Å3_per_atom": 32.32, "magnetic_order": "none", "formation_energy_with_spin_orbit_eV_per_atom": -0.907, "band_gap_with_spin_orbit_eV": 0.0, "states_at_fermi_level_with_spin_orbit_per_eV_per_atom": 0.46, "dimensions_of_bonding": 3, "is_polar": false, "nearest_neighbours_Å": {"Sr–N": 2.55, "Sr–Sb": 3.43}, "neighbours": {"Sr1": "1 N at 2.56 Å, 4 Sb at 3.53 to 3.88 Å and 8 Sr at 3.61 to 3.90 Å", "Sr2": "1 N at 2.55 Å, 4 Sb at 3.43 to 4.12 Å and 8 Sr at 3.61 to 3.89 Å", "Sr3": "1 N at 2.55 Å, 4 Sb at 3.43 to 4.13 Å and 8 Sr at 3.61 to 3.90 Å", "Sb": "12 Sr at 3.43 to 4.13 Å", "N": "6 Sr (4 at 2.55 and 2 at 2.56 Å) [NSr₆ octahedron]"}, "lowest_mixture_of_other_formulas": [{"formula": "Sr3SbN", "space_group": "Pm-3m", "share_of_atoms": 0.556, "formation_energy_eV_per_atom": -1.17, "structure_is_from": "the Materials Project"}, {"formula": "Sr5Sb3", "space_group": "P6_3/mcm", "share_of_atoms": 0.296, "formation_energy_eV_per_atom": -1.224, "structure_is_from": "the Materials Project"}, {"formula": "Sr", "share_of_atoms": 0.148}], "energy_above_that_mixture_meV_per_atom": 105, "lower_form_from_a_second_start": {"space_group": "P2_1/c", "cell": {"a": 7.19, "b": 8.661, "c": 12.171, "beta": 123.85}, "sites": [["Sr", "4e", 0.1464, 0.0267, 0.2457], ["Sr", "4e", 0.1939, 0.7186, 0.0496], ["Sr", "4e", 0.3513, 0.1512, 0.0467], ["Sb", "4e", 0.3016, 0.1073, 0.7427], ["N", "2a", 0, 0, 0]]}}, "structure": {"cell": {"a": 7.407, "b": 7.408, "c": 12.926, "beta": 124.9}, "sites": [["Sr", "4e", 0.2147, 0.0011, 0.2409], ["Sr", "4e", 0.2222, 0.7268, 0.0129], ["Sr", "4e", 0.2867, 0.2095, 0.0139], ["Sb", "4e", 0.2526, 0.0131, 0.7497], ["N", "2a", 0, 0, 0]], "relaxed_in": "r²SCAN+rVV10", "before_relaxation": {"source": "a calculated one from the Alexandria database", "space_group": "P2_1/c", "cell": {"a": 7.52, "b": 7.587, "c": 13.065, "beta": 124.97}, "sites": [["Sr", "4e", 0.1937, 0.0058, 0.2404], ["Sr", "4e", 0.2258, 0.7234, 0.0236], ["Sr", "4e", 0.3014, 0.2027, 0.0255], ["Sb", "4e", 0.2606, 0.0312, 0.7504], ["N", "2a", 0, 0, 0]]}}, "notes_on_the_results": {"notes": ["Started from a learned potential's guess instead, DFT relaxes the crystal into another form, with space group P2_1/c and 34.97 Å³ per atom, which is 12 meV per atom lower, and which the energy above the hull doesn't count. That form is ferromagnetic, with moments of up to 0.06 μB within atomic spheres.", "Neighbours in that form: Sr1 has 1 N at 2.57 Å, 3 Sb (1 at 3.37, 1 at 3.50 and 1 at 4.06 Å) and 4 Sr at 3.63 to 3.74 Å. Sr2 has 1 N at 2.70 Å and 3 Sb (1 at 3.41, 1 at 3.47 and 1 at 3.49 Å). Sr3 has 1 N at 2.61 Å and 3 Sb (1 at 3.27, 1 at 3.34 and 1 at 3.53 Å). Sb has 9 Sr (8 at 3.27 to 3.53 and 1 at 4.06 Å). N has 6 Sr (2 at 2.57, 2 at 2.61 and 2 at 2.70 Å) [NSr₆ octahedron, angles 85 to 95°]. The shortest Sr–Sr distance is 3.59 Å.", "The other values and the later notes are of the crystal, and not of that form.", "No moments survive from a start with parallel spins."]}, "run_times": {"relaxation_and_ground_state": ["The learned potential PET-MAD, first guess at the structure, which DFT may not use (18 atoms): 18 s on 4 vCPUs (AMD EPYC).", "r²SCAN+rVV10 single point, 18 runs (18 atoms): from 7 s (60 k-points, light settings) to 71 s (144 k-points, spin-polarised) on 16 vCPUs, summing to 7.3 min.", "r²SCAN+rVV10 relaxation, 5 runs (18 atoms): from 17 s (24 k-points, spin-polarised, 4 steps) to 45 s (72 k-points, spin-polarised, 2 steps) on 16 vCPUs, summing to 2.9 min.", "r²SCAN+rVV10 single point with band energies (18 atoms, 90 k-points, bands at 148 k-points): 43 s on 16 vCPUs (Intel Xeon).", "r²SCAN+rVV10 single point with density of states (18 atoms, 36 k-points, 288-point k-mesh for the density of states): 15 s on 16 vCPUs (AMD EPYC).", "r²SCAN+rVV10+SOC single point with density of states (18 atoms, 36 k-points, 288-point k-mesh for the density of states): 2.1 min on 16 vCPUs (Intel Xeon).", "Together these used 3.5 vCPU-hours."]}}